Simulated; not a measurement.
{"formula": "C5H13N3O3", "space_group": "P-1", "property": "effective masses", "method": {"name": "r²SCAN+rVV10 without spin–orbit coupling or phonons, as the bare bands' conductivity masses, averaged over each edge's carriers at 300 K", "program": "The DFT code and BoltzTraP2 26.3.1"}, "notes": ["A carrier's mass is the harmonic mean over directions.", "The distance to the next band is the least at one k-point, among the states within 0.1 eV of the edge.", "A density-of-states mass gives the effective density of states at 300 K, and can lie under the conductivity mass where a band isn't parabolic.", "Values are capped at 50 mₑ. A heavier mass is only rough, and the interpolation's noise can make it far too light.", "Coordinates of k are in the reciprocal axes of the conventional cell.", "The remaining notes are on the crystal's structure and ground state.", "In a crystal of molecules, the gap in r²SCAN+rVV10 was typically 35 to 45% narrower than by G₀W₀ in our tests."], "caution": "Some of these results are doubtful; see the notes after them.", "values": {"electron_mass_mₑ": 25, "electron_masses_by_direction_mₑ": {"at 14° from a": 16, "at 21° from [01−1]": 24, "at 2° from [1−1−1]": "over 50"}, "electron_density_of_states_mass_mₑ": 16, "effective_density_of_conduction_states_at_300_K_per_cm3": 1.6e+21, "conduction_bottom_at": "near k = (0.3, 0.24, 0.54)", "distance_to_the_next_conduction_band_eV": 0.0, "hole_mass_mₑ": 29, "hole_masses_by_direction_mₑ": {"at 14° from [110]": 14, "at 16° from [1−10]": 36, "normal to the ab plane": "over 50"}, "hole_density_of_states_mass_mₑ": 15, "effective_density_of_valence_states_at_300_K_per_cm3": 1.5e+21, "valence_top_at": "zone-boundary point k = (0.5, 0.5, 0.5)", "distance_to_the_next_valence_band_eV": 0.02}, "structure": {"cell": {"a": 6.396, "b": 6.693, "c": 10.122, "alpha": 77.2, "beta": 77.48, "gamma": 82.1}, "sites": [["C", "2i", 0.0202, 0.3024, 0.3388], ["C", "2i", 0.1251, 0.8194, 0.7025], ["C", "2i", 0.1318, 0.7498, 0.8567], ["C", "2i", 0.2851, 0.8652, 0.9014], ["C", "2i", 0.2884, 0.7975, 0.0547], ["H", "2i", -0.0308, 0.7719, 0.9177], ["H", "2i", 0.0643, 0.591, 0.3581], ["H", "2i", 0.0698, 0.9825, 0.679], ["H", "2i", 0.129, 0.8254, 0.117], ["H", "2i", 0.1868, 0.4429, 0.6744], ["H", "2i", 0.182, 0.5846, 0.8789], ["H", "2i", 0.2377, 0.0579, 0.3775], ["H", "2i", 0.239, 1.0311, 0.8763], ["H", "2i", 0.3069, 0.2946, 0.3955], ["H", "2i", 0.2865, 0.7985, 0.6413], ["H", "2i", 0.3383, 0.633, 0.0817], ["H", "2i", 0.3989, 0.8803, 0.0863], ["H", "2i", 0.4467, 0.8401, 0.8403], ["O", "2i", 0.2381, 0.7761, 0.3837], ["O", "2i", 0.4348, 0.1825, 0.6088], ["O", "2i", 0.496, 0.5373, 0.3415], ["N", "2i", 0.0347, 0.5003, 0.6634], ["N", "2i", 0.2037, 0.2129, 0.3706], ["N", "2i", 0.4347, 0.7102, 0.3724]], "relaxed_in": "r²SCAN+rVV10", "starting_structure": "a measured one from the Crystallography Open Database"}, "ground_state": {"method": "r²SCAN+rVV10", "program": "dft", "energy_above_hull_meV_per_atom": 253, "magnetic_order": "none"}, "notes_on_the_results": {"notes": ["Electrons, whose edge lies at a point near k = (0.3, 0.24, 0.54): 16.1 mₑ at 14° from a, 24.3 at 21° from [01−1] and 56 at 2° from [1−1−1], with a harmonic mean of 24.7. Their density-of-states mass, with all bands and valleys, is 15.9 mₑ. At the edge's own wavevector, the next band lies 0.11 eV higher. Among the states within 0.1 eV of the edge, that vertical distance falls to zero.", "Holes, whose edge lies at the zone-boundary point k = (0.5, 0.5, 0.5): 13.6 mₑ at 14° from [110], 36.4 at 16° from [1−10] and 780 normal to the ab plane, with a harmonic mean of 29.4. Their density-of-states mass, with all bands and valleys, is 15.1 mₑ. At the edge's own wavevector, the next band lies 0.05 eV lower. Among the states within 0.1 eV of the edge, that vertical distance falls to about 0.02 eV.", "A check of the slopes at some points suggests that the interpolation makes the electrons about 8% too heavy.", "The remaining notes are on the crystal's structure and ground state.", "Its volume ends 5% smaller than in the measured structure from which it began. The calculation leaves out thermal and zero-point expansion."], "on_the_method": {"known_error": "We have no test on crystals of molecules or on bands as narrow as its electrons' and holes', whose masses depend strongly on the functional, and whose real carriers often hop as small polarons."}}, "run_times": {"this_property": ["r²SCAN+rVV10 single point with band energies, 5 runs (48 atoms, 24 k-points): from 7 s (bands at 1 k-point) to 31 s (bands at 320 k-points) on 16 vCPUs (AMD EPYC), summing to 94 s.", "BoltzTraP2, band interpolation and Boltzmann transport (48 atoms, 4 bands, 213 irreducible k-points): 2 s on 4 vCPUs (Intel Xeon).", "Together these used 25 vCPU-minutes."]}}